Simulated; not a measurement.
{"formula": "Ni2CuAl", "space_group": "P4/mmm", "property": "electric field gradients and quadrupole couplings", "method": {"name": "r²SCAN", "program": "our DFT code", "known_error": "In our tests on 74 crystals, 83 quadrupole couplings of various elements lay typically 10% from the measured ones, and within 25% four times in five, though small ones can be far off."}, "notes": ["The gradients are for atoms at rest. Vzz is the tensor's principal value of largest size. A coupling is the size of eQVzz/h, for the isotope's tabulated quadrupole moment Q (Stone, IAEA, INDC(NDS)-0833, 2021).", "The gradient at Ni is less sure than the known error says. In our repeats of gradients over 0.3 × 10²¹ V/m² that passed our other checks, our DFT code's and VASP's sizes differed by over a quarter at 17 of 48 sites of Ni and 12 of 44 of Ir, against 4% of all others."], "caution": "Some of these results are doubtful; see the notes after them.", "values": {"sites": {"Ni": {"Vzz_1e21_V_per_m2": -4.16, "asymmetry": 0.23, "isotope": "61Ni", "quadrupole_coupling_size_MHz": 16.3, "highest_NQR_line_MHz": 8.22}, "Cu": {"Vzz_1e21_V_per_m2": -2.97, "asymmetry": 0.0, "Vzz_axis": "along c", "isotope": "63Cu", "quadrupole_coupling_size_MHz": 15.8, "highest_NQR_line_MHz": 7.89}, "Al": {"Vzz_1e21_V_per_m2": -0.18, "asymmetry": 0.0, "isotope": "27Al", "quadrupole_coupling_size_MHz": 0.652, "highest_NQR_line_MHz": 0.196}}}, "structure": {"cell": {"a": 3.667, "c": 3.332}, "sites": [["Ni", "2e", 0, 0.5, 0.5], ["Cu", "1a", 0, 0, 0], ["Al", "1c", 0.5, 0.5, 0]], "relaxed_in": "r²SCAN", "starting_structure": "a calculated one from the Open Quantum Materials Database"}, "ground_state": {"method": "r²SCAN", "program": "our DFT code", "energy_above_hull_meV_per_atom": 0, "magnetic_order": "none"}, "notes_on_the_results": {"notes": ["By Löwdin's projections, Cu's d orbitals hold 9.70 electrons, and dxy + dx²−y² − (dxz + dyz)/2 − dz² is −0.02, with z along the axis of Vzz. These counts move charge from anions to cations, so they compare only between sites with like neighbours, and to about 0.03 electron. A positive imbalance makes Vzz more positive, but uneven p orbitals, which aren't counted, often outweigh it.", "At Ni and Al, a coarser mesh of k-points may change the gradient by up to a quarter, or by 0.04 × 10²¹ V/m² where it is small."]}, "run_times": {"this_property": ["Our DFT code, r²SCAN single point with electric field gradients (4 atoms, 21,600 k-points): 19 s on 16 vCPUs (AMD EPYC).", "Our DFT code, r²SCAN single point with electric field gradients (4 atoms, 8,228 k-points): 37 s on 4 vCPUs (AMD EPYC).", "Our DFT code, r²SCAN single point (4 atoms, 4,536 k-points): 33 s on 4 vCPUs (AMD EPYC).", "Together these used 9.7 vCPU-minutes."]}}